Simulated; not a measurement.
{"formula": "AgAu2Bi", "space_group": "P4/mmm", "property": "plasma frequency and Fermi velocity", "method": {"name": "r²SCAN", "program": "The DFT code and BoltzTraP2 26.3.1", "known_error": "In our tests on 28 metals, its plasma frequencies missed the measured ones by 13% in the median and were mostly too high, most of all in the magnets Fe and FeSn, at 1.7 and 2.6 times the measured."}, "notes": ["BoltzTraP2 interpolated the bands from 576 irreducible k-points. The sums over the Fermi surface are at 300 K, without spin–orbit coupling. The plasma frequency is Drude's, unscreened. All electrons are taken to have one mean free path λ, which isn't calculated. Correlations that make electrons heavier are left out."], "values": {"plasma_frequency_eV": 7.21, "rms_fermi_velocity_1e5_m_per_s": 11.7, "resistivity_times_mean_free_path_1e-16_ohm_m2": 11.4, "lowest_plasma_frequency_eV": 6.94, "highest_plasma_frequency_eV": 7.72, "resistivity_times_mean_free_path_along_best_axis_1e-16_ohm_m2": 10.2, "resistivity_times_mean_free_path_along_worst_axis_1e-16_ohm_m2": 12.1}, "structure": {"cell": {"a": 4.375, "c": 4.269}, "sites": [["Ag", "1a", 0, 0, 0], ["Au", "2e", 0, 0.5, 0.5], ["Bi", "1c", 0.5, 0.5, 0]], "relaxed_in": "r²SCAN", "starting_structure": "a calculated one from the Alexandria database"}, "ground_state": {"method": "r²SCAN", "program": "dft", "energy_above_hull_meV_per_atom": 131, "magnetic_order": "none"}, "notes_on_the_results": {"notes": ["The plasma frequency is 6.94 eV in the ab plane and 7.72 along c, with a root mean square of 7.21. On their own k-mesh, these sums have 0.30 states per eV and atom at the Fermi level.", "The resistivity times λ is 12.1 × 10⁻¹⁶ Ω m² in the ab plane and 10.2 along c, with a harmonic mean of 11.4."]}, "run_times": {"this_property": ["r²SCAN single point with band energies, 5 runs (4 atoms, 588 k-points): from 14 s (bands at 100 k-points) to 34 s (bands at 320 k-points) on 4 vCPUs (Intel Xeon), summing to 1.9 min.", "BoltzTraP2, band interpolation and Boltzmann transport, 3 runs (4 atoms, 5 bands): from 8 s (100 irreducible k-points) to 9 s (576 irreducible k-points) on 4 vCPUs (AMD EPYC), summing to 25 s.", "Together these used 9.3 vCPU-minutes."]}}